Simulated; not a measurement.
{"formula": "CrFeCoAl", "space_group": "F-43m", "property": "magnetic ground state among collinear orders", "method": {"name": "r²SCAN", "program": "dft", "known_error": "On metals of V to Ni other than oxides and halides in our tests, it told rightly whether a magnet has a net moment or is an antiferromagnet in 82 of 96, made strong magnets' net moments 14% too large on average, and gave moments to 13 of 22 that have no magnetic order. Its competing phases and elements may have used any of our builds. Put on one zero, their energies agreed within 0.13 meV per atom in nine of ten, but about one magnetic run in fifty ended in another state."}, "notes": ["The moments are spins alone, and a site's is that within a sphere whose radius is about 0.4 of its atom's shortest bond.", "The polarisation is averaged over about 0.1 eV.", "Moments that are too large can reverse the polarisation's sign, as they do in iron.", "r²SCAN puts the magnetic metals Cr, Fe and Co too low in energy beside many of their compounds, so one that has been made can seem unstable, most of all where that element is among its competing phases.", "In our tests r²SCAN made most magnetic metals' net moments too large, a few by over half. A weak moment can be several times too large, and even a large one may not be real."], "caution": "Some of these results are doubtful; see the notes after them.", "values": {"magnetic_order": "ferrimagnetic", "kind_of_order_is_decided_in_this_method": true, "net_moment_μB_per_formula_unit": 1.99, "magnetisation_T": 0.49, "site_moments_μB": {"Cr": 2.26, "Fe": -1.71, "Co": 1.39, "Al": -0.03}, "spin_polarisation_at_fermi_level_percent": 82, "list_of_orders": [{"order": "the ground state's order (spins opposed in all of the Cr–Fe pairs at 2.49 Å, none of the Co–Cr pairs at 2.49 Å and all of the Co–Fe pairs at 2.87 Å)", "energy_meV_per_magnetic_atom": 0}, {"order": "spins opposed in 3/4 of the Cr–Fe pairs at 2.49 Å, 1/4 of the Co–Cr pairs at 2.49 Å and half of the Co–Fe pairs at 2.87 Å", "energy_meV_per_magnetic_atom": 49}, {"order": "spins opposed in half of the Cr–Fe pairs at 2.49 Å, half of the Co–Cr pairs at 2.49 Å and 1/3 of the Co–Fe pairs at 2.87 Å (1.5 μB on Cr)", "energy_meV_per_magnetic_atom": 92}]}, "measured": ["Measured on CoFeCrAl (alloy, Pm-3m): saturation moment per atom 0.5 μB (SQUID magnetometry at 8 K).", "Measured on CoFeCrAl (alloy, Pm-3m): saturation moment per atom 0.5175 μB (saturation magnetization at 5 K)."], "structure": {"cell": {"a": 5.741}, "sites": [["Cr", "4a", 0, 0, 0], ["Fe", "4c", 0.25, 0.25, 0.25], ["Co", "4d", 0.75, 0.75, 0.75], ["Al", "4b", 0.5, 0.5, 0.5]], "relaxed_in": "r²SCAN", "starting_structure": "a calculated one from the Open Quantum Materials Database"}, "ground_state": {"method": "r²SCAN", "program": "dft", "energy_above_hull_meV_per_atom": 173}, "notes_on_the_results": {"notes": ["By their coarse meshes of k-points, the list's energies can be several meV off.", "Spins are opposed in all of the Cr–Fe pairs at 2.49 Å and in all of the Co–Fe pairs at 2.87 Å.", "This is the lowest state found from 16 collinear starts. The list's distances and energies, per Cr or Fe or Co atom, are from rougher runs with fewer k-points, on the structure relaxed from parallel spins. Some spins of a parallel start turned over by themselves, so there is no relaxed parallel state to compare with. The list leaves out further states, from +107 up.", "It isn't a half-metal: the minority spin has a gap of 0.26 eV, but the bands that touch have opposite spins."]}}